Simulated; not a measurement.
{"material": "amorphous SiO₂/largely crystalline HfO₂ with an oxide layer of 75% Ce and 25% Dy", "family": "dipole layers between amorphous silica and largely crystalline hafnia", "design": {"dopant": "Ce", "codopant": "Dy", "share": 25}, "added_cations_1e14_per_cm2": {"Ce": 5.44, "Dy": 1.81}, "method": "Learned potentials made this structure. NEP89 quenched the two films, and PET-MAD relaxed them, and then, with every mass set to 25 u, melted the middle of the stack at 5000 K, held it at 3200 K for 4.5 ps, cooled it to 1400 K in 9 ps and then to 100 K, and relaxed it. r²SCAN in our DFT code at 500 eV (PAW, Γ point, dipole correction) then relaxed it for up to 12 steps, towards 0.12 eV/Å. Atoms tagged 0 stayed where the potentials put them, and those tagged 2 moved as one body. The undoped stacks' and crystalline oxides' values were calculated beforehand in our DFT code, with the same PAW files. A threshold shift is the vacuum step of a blank, which is the same stack with a layer of HfO₂, less this stack's. The learned potential is poor for open 4f shells, so it melted Y in place of Dy, and only the DFT relaxation tells the two apart. There Dy is trivalent, with its 4f electrons held in the core, so their levels are left out of the gap.", "check_against_measurements": "This method missed its check: for six elements, differences between mean shifts were 0.32 V off, where 0.25 was allowed and predicting no change gives 0.44. That supports a large change's direction, and not its size. The other quantities are unchecked. No measured shift was compared for Ce. Measured with Dy alone, in other stacks: about −0.25 V from a 1 nm cap, of which an unknown share reached the interface (Van Elshocht et al., Journal of Vacuum Science and Technology B 27, 209, 2009).", "limits": "There is no silicon channel, gate metal or fixed charge, and the layer was put at the interface by hand. The potentials have no explicit long-range electrostatics. PET-MAD's energies favour large dipoles more than r²SCAN's do, so it probably exaggerates differences between layers. The slab's free faces can set its gap. The melt's height is fixed by an assumed volume for each oxide, which the added thickness mostly repeats.", "note": "This is one small glass. Its step scatters from glass to glass by 0.6 to 1.2 V, depending on the layer, so only the mean of many is a prediction. A state's shares are as our DFT code divides it among the atoms, and another division would give other shares.", "caution": "Some of these results are doubtful; see the notes after them.", "zero_of_the_shifts": "The blank only adds HfO₂ to HfO₂, which should shift nothing, yet its vacuum step lies 0.26 ± 0.05 V from that of the stack with no layer, for an unknown cause. So the zero of these shifts is unsure by about that much, and those from the blank were mostly more negative than the measured ones.", "threshold_shift_of_all_cells_V": {"mean": -0.391, "standard_error": 0.057, "cells": 126, "mean_from_the_stack_with_no_layer": -0.13}, "r2SCAN": {"vacuum_step_hafnia_less_silica_eV": -1.385, "slab_gap_eV": 1.331, "highest_filled_state_shares": {"O": 0.93, "Si": 0.0, "Hf": 0.04, "Ce": 0.02, "Dy": 0.0}, "lowest_empty_state_shares": {"O": 0.04, "Si": 0.0, "Hf": 0.0, "Ce": 0.96, "Dy": 0.0}, "threshold_shift_V": -0.233, "largest_force_left_eV_per_angstrom": 0.103, "dopants": {"Ce": {"effective_coordination_number": 4.63, "oxygen_bond_angstrom": 2.233, "share_of_its_oxygens_on_Si": 0.46, "share_of_its_oxygens_on_Hf": 0.69}, "Dy": {"effective_coordination_number": 5.21, "oxygen_bond_angstrom": 2.258, "share_of_its_oxygens_on_Si": 0.27, "share_of_its_oxygens_on_Hf": 0.73}}, "Si_O_Si_bridges": 38, "oxygens_on_one_Si": 20, "O_O_bonds": 0}, "structure_from_the_learned_potentials": {"cell_angstrom": [10.5, 10.5, 29.0], "elements": "O O O O Si O Si O O O O O Si O O Si Si Si O Si Si O O O Si O Si O O Si O O O Si O O O O O Si Si O O Si O O O O O Si Si O O O O O O Si Si O Si O O O Si Si O O Si O O Si O O Hf Hf O O O O O O O O O Hf Hf O Hf O Hf Hf Hf Hf O O Hf O Hf O O O O O O O O Hf Hf O Hf Hf Hf O O O Hf O O O O O O Hf O Hf O O O O O O Hf Hf O O O Hf O O O O Hf Hf O Ce Dy O Ce O O O Ce Ce O O O Ce O O O Dy O O Ce O O", "tags": "10110000110111101011100100001110110111110001000101110100000011100101001011211212112221121211122221221211121222221122222121121111121221211112221211111111111111111111111", "positions_angstrom": [[6.265, 5.137, 12.115], [8.443, 6.073, 7.615], [7.696, 4.098, 14.317], [5.541, 8.055, 13.409], [9.724, 2.888, 8.097], [2.887, 0.908, 7.801], [4.263, 3.494, 6.769], [10.034, 6.24, 5.605], [0.858, 9.002, 9.916], [7.524, 7.332, 11.802], [4.219, 4.968, 6.102], [7.829, 5.348, 10.046], [3.562, 1.784, 9.024], [5.633, 6.746, 9.927], [10.176, 7.156, 18.234], [7.697, 0.242, 5.626], [1.708, 8.873, 15.315], [8.454, 5.959, 5.982], [7.141, 1.201, 10.986], [0.432, 3.68, 14.99], [6.739, 6.164, 10.952], [3.634, 6.554, 7.964], [2.22, 6.694, 5.799], [9.729, 1.306, 11.873], [1.938, 1.7, 6.715], [7.77, 4.581, 5.392], [6.352, 8.117, 5.886], [4.83, 7.526, 5.742], [9.984, 6.547, 10.039], [5.921, 0.307, 10.434], [8.07, 3.328, 11.879], [3.028, 2.708, 6.013], [8.92, 8.849, 8.793], [9.1, 5.669, 9.032], [8.655, 2.882, 6.909], [9.118, 2.146, 9.46], [5.099, 10.123, 11.58], [0.219, 3.687, 13.398], [2.517, 1.9, 10.235], [8.534, 1.974, 11.01], [7.491, 9.409, 8.269], [9.236, 10.458, 5.183], [0.541, 7.594, 7.7], [2.013, 8.42, 10.916], [6.641, 9.567, 5.154], [3.904, 3.24, 8.361], [10.012, 4.357, 8.731], [6.613, 9.668, 9.55], [6.643, 8.289, 7.469], [4.056, 6.738, 9.518], [6.858, 3.834, 12.937], [3.356, 8.103, 10.036], [7.672, 0.173, 7.26], [3.182, 4.915, 12.956], [0.144, 10.117, 7.468], [0.609, 8.67, 5.299], [5.844, 3.1, 6.598], [0.024, 8.908, 8.548], [0.727, 7.261, 6.1], [7.322, 1.73, 5.074], [2.491, 5.415, 11.602], [0.747, 7.648, 15.721], [3.49, 5.479, 10.347], [1.306, 0.767, 5.542], [0.179, 10.134, 5.837], [7.192, 8.073, 13.252], [0.671, 2.4, 7.515], [1.257, 4.415, 11.23], [3.73, 6.478, 6.366], [7.495, 7.1, 5.34], [4.977, 1.175, 9.458], [7.357, 3.101, 5.98], [2.548, 0.625, 18.689], [4.832, 1.97, 20.359], [7.338, 7.154, 23.498], [0.547, 3.694, 19.57], [7.592, 7.56, 18.816], [8.486, 1.904, 23.926], [8.843, 8.838, 16.266], [8.812, 3.655, 22.113], [7.9, 10.16, 19.222], [5.133, 8.898, 20.155], [3.236, 5.4, 23.923], [0.838, 3.651, 21.92], [0.799, 8.903, 23.878], [5.483, 0.722, 16.04], [9.09, 9.02, 18.277], [8.487, 8.902, 23.926], [5.856, 6.992, 19.724], [6.087, 3.656, 21.913], [4.072, 9.462, 13.114], [5.921, 3.617, 19.81], [0.99, 7.129, 19.813], [7.338, 3.654, 23.499], [3.242, 8.907, 23.922], [6.046, 8.905, 23.867], [4.678, 8.906, 22.393], [9.489, 3.909, 18.285], [9.93, 8.904, 22.404], [3.241, 1.904, 23.922], [5.219, 3.91, 17.951], [3.557, 3.654, 22.105], [10.174, 8.884, 20.229], [4.35, 5.203, 15.585], [4.678, 6.977, 17.987], [3.562, 7.155, 22.113], [5.386, 9.053, 16.273], [4.677, 1.906, 22.392], [7.341, 0.153, 23.499], [0.797, 1.906, 23.881], [9.929, 1.905, 22.405], [2.091, 3.653, 23.503], [6.271, 0.528, 19.742], [2.182, 8.674, 19.617], [8.81, 7.157, 22.108], [6.041, 5.405, 23.87], [2.091, 7.154, 23.503], [6.088, 7.153, 21.911], [0.84, 7.157, 21.919], [4.69, 5.392, 20.292], [3.561, 0.157, 22.106], [1.827, 3.082, 18.166], [4.718, 0.292, 14.306], [2.096, 0.154, 23.504], [0.042, 10.494, 18.004], [8.689, 5.786, 18.722], [2.661, 2.058, 13.419], [0.064, 1.859, 20.244], [7.215, 2.251, 19.291], [0.794, 5.408, 23.871], [7.174, 5.275, 19.861], [8.484, 5.407, 23.922], [4.675, 5.404, 22.395], [3.779, 3.514, 14.305], [6.045, 1.907, 23.866], [2.494, 9.608, 16.583], [10.076, 5.471, 20.305], [9.401, 6.872, 15.514], [1.922, 5.447, 19.208], [8.814, 0.154, 22.113], [0.84, 0.153, 21.923], [6.089, 0.153, 21.913], [0.992, 0.033, 19.774], [9.925, 5.407, 22.398], [1.734, 6.933, 11.669], [3.398, 4.695, 17.635], [9.103, 0.07, 14.866], [1.964, 3.687, 15.517], [1.827, 1.279, 16.761], [2.974, 8.327, 14.45], [10.087, 4.883, 15.685], [4.002, 2.151, 16.057], [8.217, 3.491, 16.318], [9.949, 5.501, 11.981], [2.314, 9.576, 11.987], [7.384, 1.374, 15.83], [7.969, 5.699, 16.803], [5.397, 7.128, 15.668], [5.259, 0.384, 18.041], [7.954, 9.46, 13.45], [9.852, 6.7, 13.554], [3.859, 9.194, 18.256], [7.494, 7.113, 14.566], [10.177, 2.306, 15.614], [1.316, 2.019, 11.95], [5.535, 3.048, 13.42], [0.808, 10.183, 14.841]]}, "structure_after_r2SCAN": {"cell_angstrom": [10.5, 10.5, 29.0], "elements": "O O O O Si O Si O O O O O Si O O Si Si Si O Si Si O O O Si O Si O O Si O O O Si O O O O O Si Si O O Si O O O O O Si Si O O O O O O Si Si O Si O O O Si Si O O Si O O Si O O Hf Hf O O O O O O O O O Hf Hf O Hf O Hf Hf Hf Hf O O Hf O Hf O O O O O O O O Hf Hf O Hf Hf Hf O O O Hf O O O O O O Hf O Hf O O O O O O Hf Hf O O O Hf O O O O Hf Hf O Ce Dy O Ce O O O Ce Ce O O O Ce O O O Dy O O Ce O O", "tags": "10110000110111101011100100001110110111110001000101110100000011100101001011211212112221121211122221221211121222221122222121121111121221211112221211111111111111111111111", "positions_angstrom": [[6.217, 5.181, 12.056], [8.443, 6.073, 7.615], [7.687, 4.263, 14.235], [5.532, 8.132, 13.223], [9.724, 2.888, 8.097], [2.887, 0.908, 7.801], [4.263, 3.494, 6.769], [10.034, 6.24, 5.605], [0.843, 9.028, 9.914], [7.568, 7.311, 11.717], [4.219, 4.968, 6.102], [7.807, 5.329, 10.003], [3.6, 1.775, 9.005], [5.617, 6.777, 9.892], [9.947, 7.416, 17.937], [7.697, 0.242, 5.626], [1.686, 9.007, 15.127], [8.454, 5.959, 5.982], [7.134, 1.267, 10.944], [0.393, 3.936, 14.91], [6.725, 6.171, 10.882], [3.634, 6.554, 7.964], [2.22, 6.694, 5.799], [9.657, 1.383, 12.035], [1.938, 1.7, 6.715], [7.77, 4.581, 5.392], [6.352, 8.117, 5.886], [4.83, 7.526, 5.742], [9.938, 6.585, 10.006], [5.941, 0.364, 10.353], [8.048, 3.396, 11.844], [3.028, 2.708, 6.013], [8.921, 8.846, 8.782], [9.091, 5.654, 9.013], [8.655, 2.882, 6.909], [9.205, 2.15, 9.52], [5.008, 10.278, 11.464], [0.193, 3.968, 13.317], [2.656, 1.882, 10.302], [8.533, 2.015, 11.04], [7.491, 9.409, 8.269], [9.236, 10.458, 5.183], [0.541, 7.594, 7.7], [1.984, 8.411, 10.892], [6.641, 9.567, 5.154], [3.904, 3.24, 8.361], [10.012, 4.357, 8.731], [6.655, 9.661, 9.584], [6.643, 8.289, 7.469], [4.043, 6.755, 9.497], [6.843, 3.91, 12.89], [3.344, 8.11, 10.042], [7.672, 0.173, 7.26], [3.052, 4.828, 12.768], [0.144, 10.117, 7.468], [0.609, 8.67, 5.299], [5.844, 3.1, 6.598], [0.024, 8.908, 8.548], [0.727, 7.261, 6.1], [7.322, 1.73, 5.074], [2.374, 5.397, 11.439], [0.801, 7.765, 15.651], [3.455, 5.475, 10.268], [1.306, 0.767, 5.542], [0.179, 10.134, 5.837], [7.182, 8.154, 13.098], [0.671, 2.4, 7.515], [1.126, 4.434, 11.042], [3.73, 6.478, 6.366], [7.495, 7.1, 5.34], [5.065, 1.19, 9.291], [7.357, 3.101, 5.98], [2.393, 0.896, 18.486], [4.662, 2.263, 20.104], [7.14, 7.455, 23.245], [0.393, 3.98, 19.382], [7.397, 7.842, 18.537], [8.288, 2.206, 23.672], [8.819, 9.085, 15.983], [8.614, 3.957, 21.86], [7.711, 10.528, 18.862], [4.965, 9.2, 19.905], [3.038, 5.702, 23.67], [0.64, 3.953, 21.667], [0.601, 9.205, 23.625], [5.464, 0.85, 15.803], [8.911, 9.333, 17.994], [8.29, 9.204, 23.673], [5.679, 7.288, 19.496], [5.889, 3.958, 21.66], [4.052, 9.532, 12.981], [5.664, 3.933, 19.542], [0.745, 7.446, 19.569], [7.141, 3.956, 23.246], [3.044, 9.209, 23.669], [5.848, 9.207, 23.614], [4.48, 9.208, 22.139], [9.336, 4.157, 18.124], [9.732, 9.206, 22.15], [3.043, 2.206, 23.669], [4.833, 4.228, 17.759], [3.36, 3.956, 21.852], [9.949, 9.178, 19.948], [4.297, 5.382, 15.332], [4.482, 7.25, 17.741], [3.364, 7.456, 21.86], [5.412, 9.254, 16.065], [4.48, 2.208, 22.139], [7.143, 0.454, 23.246], [0.599, 2.207, 23.627], [9.731, 2.207, 22.152], [1.893, 3.954, 23.25], [6.073, 0.844, 19.451], [1.974, 8.954, 19.373], [8.613, 7.459, 21.854], [5.843, 5.706, 23.617], [1.893, 7.456, 23.25], [5.89, 7.454, 21.658], [0.642, 7.458, 21.666], [4.483, 5.712, 20.045], [3.363, 0.458, 21.853], [1.69, 3.38, 17.998], [4.588, 0.445, 14.13], [1.898, 0.455, 23.251], [-0.1, 10.771, 17.745], [8.48, 6.052, 18.51], [2.47, 2.169, 13.504], [-0.129, 2.143, 19.993], [6.921, 2.609, 18.786], [0.596, 5.71, 23.618], [6.959, 5.556, 19.631], [8.286, 5.708, 23.669], [4.477, 5.705, 22.141], [3.77, 3.625, 14.211], [5.847, 2.208, 23.613], [2.404, 9.89, 16.34], [9.878, 5.777, 20.064], [9.387, 7.1, 15.452], [1.705, 5.784, 18.98], [8.616, 0.456, 21.86], [0.642, 0.455, 21.67], [5.891, 0.455, 21.66], [0.799, 0.323, 19.522], [9.727, 5.709, 22.145], [1.66, 6.914, 11.591], [3.082, 5.084, 17.371], [9.109, 0.253, 14.454], [1.94, 3.98, 15.413], [1.807, 1.539, 16.531], [3.038, 8.394, 14.417], [10.043, 5.107, 15.625], [3.942, 2.289, 15.879], [8.161, 3.584, 16.259], [9.847, 5.685, 11.98], [2.271, 9.532, 11.986], [7.37, 1.523, 15.585], [7.809, 5.816, 16.626], [5.374, 7.285, 15.51], [5.056, 0.606, 17.787], [7.896, 9.568, 13.178], [9.864, 6.961, 13.496], [3.68, 9.419, 18.046], [7.478, 7.264, 14.448], [10.203, 2.524, 15.484], [1.292, 2.244, 11.9], [5.538, 3.096, 13.374], [0.737, 10.2, 14.507]]}, "notes_on_the_results": {"known_limit": "Where our DFT code holds a lanthanide's 4f shell in the core, it uses pslibrary's PAW files with an added f projector. That projector was set by agreement with VASP, so a repeat in VASP isn't wholly independent. "}, "run_times": ["melt and quench of 2 cells with the learned potential PET-MAD, 64 runs (167 atoms): 2,269 to 6,037 s each on 4 vCPUs (AMD EPYC, Intel Xeon).", "r²SCAN relaxation in our DFT code, 127 runs (167 atoms): 453 to 4,989 s each on 16 vCPUs (AMD EPYC, Intel Xeon).", "HSE06 single point in our DFT code, 4 runs (167 atoms): 740 to 1,771 s each on 16 vCPUs (Intel Xeon).", "r²SCAN relaxation in our DFT code, with no result as it passed its time limit: 21,604 s on 16 vCPUs (Intel Xeon)."]}